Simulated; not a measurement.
{"pair": "Si–Mn", "atomic_numbers": [14, 25], "series": ["Short-range repulsion between Si and another atom", "Short-range repulsion between Mn and another atom"], "about": "The energy of two neutral atoms as they're pushed together, over that of the separate atoms in the same method. It sets how an ion scatters and slows in plasma etching, sputtering and implantation. Each value is that of the lowest electronic state found with the nuclei at rest. A real collision can be too fast to stay in that state, and can eject electrons, and in a solid the neighbours change the last few eV.", "method": "All-electron calculations in PySCF, spin-unrestricted, with scalar relativity (spin-free X2C), Gaussian nuclei, density fitting and no spin–orbit coupling. The basis is Dyall's uncontracted all-electron triple-zeta one, to which we added even-tempered diffuse functions, and d and f functions in its gaps. It has no counterpoise correction. Of the functionals, r²SCAN is the main one, and only ωB97M-V has a term for dispersion.", "search": "At each distance r²SCAN searched the spins and the numbers of filled σ, π, δ and φ orbitals, in the like double-zeta basis, with real orbitals and the symmetry C2v. It moved one electron at a time, tried the neighbouring distances' configurations and orbitals, and tried opposite spins on the two atoms. The other methods ranked up to twelve of its configurations within 2 eV of its lowest, in that basis. Its own lowest few and each of theirs were then run in the triple-zeta basis, where each method gives its lowest. They all start from r²SCAN's orbitals, so they can miss a state that it puts higher or lacks, as where Hartree–Fock would part the two spins further, or slide into another of the same symmetry. No solution's stability was tested, so one may be a saddle point, and too high. For each free atom, up to eight within 2 eV were run in every method. A d-block atom was also run from every high-spin filling of its s and d orbitals, and of their hybrids. Under about 100 eV, Hartree–Fock then made a like search of its own for the pair, and gives the lower of its two results. MP2 and CCSD(T) weren't run on that search's states.", "correlated_methods": "CCSD(T) is unrestricted MP2 in the triple-zeta basis, plus the difference between CCSD(T) and MP2 in the double-zeta one, without its highest empty orbitals. For the pair it's the lowest over the configurations that are lowest in r²SCAN, ωB97M-V or MP2. A run with an amplitude over 0.6 has broken down, and isn't counted, for the pair or for an atom. CCSD(T) also needs the same Hartree–Fock determinant in both bases. So under 100 eV it isn't given where a jump in the difference between their MP2 correlation energies suggests otherwise, as at about 0.2% of points. MP2 and CCSD(T) correlate the outer 35 of the 39 electrons, and are given only at distances where a gap still lies between those and the rest. In MP2 tests of four heavy pairs that freeze shallow shells, that raised the repulsion by up to 4% at 20 to 110 eV, and by up to 16% at a few eV.", "formulas": "ZBL, Kr–C and Molière aren't calculations of this pair. They're the general screened Coulomb formulas that simulators of sputtering and implantation use, with the last two on Firsov's screening length, as in SDTrimSP's manual (Mutzke et al., report IPP 2019-02).", "numerical_checks": "A sample of 89 pairs was searched again, about twice as widely. Atoms with open d shells are the hardest to search, and there is one such atom in 39 of those pairs, and two in 14. Of the sample's 1845 distances, the second search was over 0.05 eV lower at 5 (at worst by 0.08 eV, for Mg–La at 2.2 Å, or 4% of its energy of 2.11 eV), and the first at 4 (at worst by 0.12 eV, for Br–Zr at 2 Å, or 7.1% of its energy of -1.67 eV). At 24 test geometries of 12 pairs, a much finer grid, exact integrals on the same density, and dropping fewer nearly dependent functions each moved r²SCAN's repulsion by at most 0.004 eV, and at most 0.7%.", "lab_check": "This sort of pair hasn't been checked against measurements, which we have only for pairs of noble gases. Pairs of noble gases missed our check against 26 curves of 14 pairs, which were fitted to the scattering of fast beams between 1954 and 1974, and mostly come from one review (Leonas, Sov. Phys. Usp. 15, 266 (1973)). At the middles of those curves, from 0.4 to 78 eV, r²SCAN's closest approach is off by a mean 5.4% (the mark was 5%, the signed mean is +3.7% and the worst 13%), CCSD(T)'s by 5.4% and the ZBL formula's by 9.7%. In its changes between pairs, of a mean 0.61 Å, r²SCAN is off by 21% (the mark was a third), with the right sign in 219 of the 222 over 0.1 Å.", "doubts": ["Some of these results are doubtful; see the notes after them."], "free_atoms_in_r²SCAN": {"Si": {"spin": 2, "highest_filled_level_eV": -4.9}, "Mn": {"spin": 5, "highest_filled_level_eV": -4.55}}, "energies_eV": [{"distance_Å": 0.15, "r²SCAN": 11838.7, "LDA": 11823.0, "PBE0": 11836.8, "ωB97M-V": 11841.0, "Hartree–Fock": 11847.6, "MP2": 11839.5, "CCSD(T)": 11840.5, "ZBL": 11744.9, "Kr–C": 11931.3, "Molière": 11443.4}, {"distance_Å": 0.2, "r²SCAN": 6775.5, "LDA": 6761.3, "PBE0": 6773.3, "ωB97M-V": 6776.9, "Hartree–Fock": 6781.8, "MP2": 6774.7, "CCSD(T)": 6775.7, "ZBL": 6760.9, "Kr–C": 6937.0, "Molière": 6698.4}, {"distance_Å": 0.25, "r²SCAN": 4328.0, "LDA": 4314.7, "PBE0": 4325.7, "ωB97M-V": 4329.1, "Hartree–Fock": 4334.2, "MP2": 4327.4, "CCSD(T)": 4328.3, "ZBL": 4226.1, "Kr–C": 4397.8, "Molière": 4309.4}, {"distance_Å": 0.3, "r²SCAN": 2870.5, "LDA": 2859.7, "PBE0": 2869.0, "ωB97M-V": 2871.6, "Hartree–Fock": 2877.5, "MP2": 2870.6, "CCSD(T)": 2871.9, "ZBL": 2792.0, "Kr–C": 2948.5, "Molière": 2956.6}, {"distance_Å": 0.35, "r²SCAN": 1939.0, "LDA": 1930.1, "PBE0": 1937.8, "ωB97M-V": 1939.9, "Hartree–Fock": 1944.4, "MP2": 1938.2, "CCSD(T)": 1939.5, "ZBL": 1921.5, "Kr–C": 2056.3, "Molière": 2123.5}, {"distance_Å": 0.4, "r²SCAN": 1354.2, "LDA": 1346.4, "PBE0": 1353.5, "ωB97M-V": 1355.0, "Hartree–Fock": 1359.8, "MP2": 1353.5, "CCSD(T)": 1354.7, "ZBL": 1365.3, "Kr–C": 1477.0, "Molière": 1576.9}, {"distance_Å": 0.45, "r²SCAN": 976.9, "LDA": 969.4, "PBE0": 976.5, "ωB97M-V": 977.6, "Hartree–Fock": 984.1, "MP2": 976.7, "CCSD(T)": 978.1, "ZBL": 995.4, "Kr–C": 1086.1, "Molière": 1200.3}, {"distance_Å": 0.5, "r²SCAN": 723.8, "LDA": 716.4, "PBE0": 723.7, "ωB97M-V": 724.6, "Hartree–Fock": 733.0, "MP2": 723.9, "CCSD(T)": 725.4, "ZBL": 741.4, "Kr–C": 814.1, "Molière": 930.9}, {"distance_Å": 0.6, "r²SCAN": 425.0, "LDA": 418.5, "PBE0": 424.9, "ωB97M-V": 425.7, "Hartree–Fock": 434.7, "MP2": 424.3, "CCSD(T)": 426.7, "ZBL": 432.6, "Kr–C": 479.1, "Molière": 582.6}, {"distance_Å": 0.7, "r²SCAN": 265.0, "LDA": 259.7, "PBE0": 265.0, "ωB97M-V": 265.6, "Hartree–Fock": 273.0, "MP2": 264.8, "CCSD(T)": 266.5, "ZBL": 265.8, "Kr–C": 296.1, "Molière": 378.1}, {"distance_Å": 0.8, "r²SCAN": 163.3, "LDA": 158.9, "PBE0": 163.4, "ωB97M-V": 163.8, "Hartree–Fock": 170.1, "MP2": 162.8, "CCSD(T)": 164.5, "ZBL": 169.7, "Kr–C": 190.1, "Molière": 251.4}, {"distance_Å": 0.9, "r²SCAN": 98.28, "LDA": 94.34, "PBE0": 98.79, "ωB97M-V": 99.17, "Hartree–Fock": 105.2, "MP2": 97.36, "CCSD(T)": 99.53, "ZBL": 111.6, "Kr–C": 125.7, "Molière": 170.1}, {"distance_Å": 1.0, "r²SCAN": 60.01, "LDA": 56.68, "PBE0": 60.73, "ωB97M-V": 60.87, "Hartree–Fock": 66.54, "MP2": 59.13, "CCSD(T)": 61.46, "ZBL": 75.13, "Kr–C": 85.06, "Molière": 116.6}, {"distance_Å": 1.1, "r²SCAN": 37.18, "LDA": 34.24, "PBE0": 38.04, "ωB97M-V": 38.12, "Hartree–Fock": 43.34, "MP2": 36.19, "CCSD(T)": 38.65, "ZBL": 51.6, "Kr–C": 58.65, "Molière": 80.73}, {"distance_Å": 1.2, "r²SCAN": 23.66, "LDA": 21.03, "PBE0": 24.42, "ωB97M-V": 24.52, "Hartree–Fock": 29.25, "MP2": 23.93, "CCSD(T)": 24.71, "ZBL": 36.05, "Kr–C": 41.04, "Molière": 56.39}, {"distance_Å": 1.3, "r²SCAN": 14.91, "LDA": 12.42, "PBE0": 15.49, "ωB97M-V": 15.62, "Hartree–Fock": 20.41, "MP2": 15.16, "CCSD(T)": 16.11, "ZBL": 25.57, "Kr–C": 29.06, "Molière": 39.67}, {"distance_Å": 1.4, "r²SCAN": 9.093, "LDA": 6.821, "PBE0": 9.655, "ωB97M-V": 9.85, "Hartree–Fock": 14.62, "MP2": 9.386, "CCSD(T)": 10.37, "ZBL": 18.39, "Kr–C": 20.78, "Molière": 28.07}, {"distance_Å": 1.5, "r²SCAN": 5.125, "LDA": 3.06, "PBE0": 5.787, "ωB97M-V": 6.064, "Hartree–Fock": 10.61, "MP2": 5.543, "CCSD(T)": 6.48, "ZBL": 13.4, "Kr–C": 14.97, "Molière": 19.96}, {"distance_Å": 1.6, "r²SCAN": 2.417, "LDA": 0.519, "PBE0": 3.198, "ωB97M-V": 3.684, "Hartree–Fock": 7.517, "MP2": 3.009, "CCSD(T)": 3.761, "ZBL": 9.875, "Kr–C": 10.85, "Molière": 14.26}, {"distance_Å": 1.8, "r²SCAN": -0.655, "LDA": -2.183, "PBE0": 0.054, "ωB97M-V": 0.555, "Hartree–Fock": 3.141, "MP2": 1.428, "CCSD(T)": 0.682, "ZBL": 5.538, "Kr–C": 5.792, "Molière": 7.362}, {"distance_Å": 2.0, "r²SCAN": -1.979, "LDA": -3.126, "PBE0": -1.394, "ωB97M-V": -0.81, "Hartree–Fock": 0.779, "MP2": -0.27, "CCSD(T)": -0.709, "ZBL": 3.225, "Kr–C": 3.14, "Molière": 3.848}], "closest_approach": {"about": "The turning point of a head-on collision with that energy in the centre-of-mass frame, by interpolating each method's energies.", "values": [{"energy_eV": 1, "distance_Å": {"r²SCAN": 1.673, "LDA": 1.577, "PBE0": 1.722, "ωB97M-V": 1.76, "Hartree–Fock": 1.969, "MP2": 1.841, "CCSD(T)": 1.771, "ZBL": 2.476, "Kr–C": 2.384, "Molière": 2.425}, "formulas'_errors_in_%_of_r²SCAN's_distance": {"ZBL": 48.0, "Kr–C": 42.5, "Molière": 45.0}, "of_the_methods_but_Hartree–Fock": {"spread_in_%_of_r²SCAN's_distance": 15.8, "against_ZBL": "all stop the atoms closer together"}}, {"energy_eV": 3, "distance_Å": {"r²SCAN": 1.575, "LDA": 1.502, "PBE0": 1.609, "ωB97M-V": 1.633, "Hartree–Fock": 1.809, "MP2": 1.601, "CCSD(T)": 1.636, "ZBL": 2.028, "Kr–C": 2.015, "Molière": 2.078}, "formulas'_errors_in_%_of_r²SCAN's_distance": {"ZBL": 28.8, "Kr–C": 27.9, "Molière": 31.9}, "of_the_methods_but_Hartree–Fock": {"spread_in_%_of_r²SCAN's_distance": 8.5, "against_ZBL": "all stop the atoms closer together"}}, {"energy_eV": 10, "distance_Å": {"r²SCAN": 1.382, "LDA": 1.338, "PBE0": 1.393, "ωB97M-V": 1.397, "Hartree–Fock": 1.518, "MP2": 1.387, "CCSD(T)": 1.408, "ZBL": 1.596, "Kr–C": 1.626, "Molière": 1.707}, "formulas'_errors_in_%_of_r²SCAN's_distance": {"ZBL": 15.5, "Kr–C": 17.7, "Molière": 23.5}, "of_the_methods_but_Hartree–Fock": {"spread_in_%_of_r²SCAN's_distance": 5.0, "against_ZBL": "all stop the atoms closer together"}}, {"energy_eV": 30, "distance_Å": {"r²SCAN": 1.147, "LDA": 1.127, "PBE0": 1.153, "ωB97M-V": 1.154, "Hartree–Fock": 1.193, "MP2": 1.145, "CCSD(T)": 1.156, "ZBL": 1.253, "Kr–C": 1.291, "Molière": 1.381}, "formulas'_errors_in_%_of_r²SCAN's_distance": {"ZBL": 9.2, "Kr–C": 12.5, "Molière": 20.3}, "of_the_methods_but_Hartree–Fock": {"spread_in_%_of_r²SCAN's_distance": 2.5, "against_ZBL": "all stop the atoms closer together"}}, {"energy_eV": 100, "distance_Å": {"r²SCAN": 0.897, "LDA": 0.889, "PBE0": 0.898, "ωB97M-V": 0.898, "Hartree–Fock": 0.911, "MP2": 0.895, "CCSD(T)": 0.899, "ZBL": 0.927, "Kr–C": 0.958, "Molière": 1.041}, "formulas'_errors_in_%_of_r²SCAN's_distance": {"ZBL": 3.4, "Kr–C": 6.8, "Molière": 16.2}, "of_the_methods_but_Hartree–Fock": {"spread_in_%_of_r²SCAN's_distance": 1.2, "against_ZBL": "all stop the atoms closer together"}}, {"energy_eV": 300, "distance_Å": {"r²SCAN": 0.674, "LDA": 0.67, "PBE0": 0.674, "ωB97M-V": 0.674, "Hartree–Fock": 0.68, "MP2": 0.673, "CCSD(T)": 0.675, "ZBL": 0.674, "Kr–C": 0.697, "Molière": 0.756}, "formulas'_errors_in_%_of_r²SCAN's_distance": {"ZBL": 0.1, "Kr–C": 3.5, "Molière": 12.2}, "of_the_methods_but_Hartree–Fock": {"spread_in_%_of_r²SCAN's_distance": 0.8, "against_ZBL": "they disagree on the sign"}}, {"energy_eV": 1000, "distance_Å": {"r²SCAN": 0.4463, "LDA": 0.4451, "PBE0": 0.4462, "ωB97M-V": 0.4464, "Hartree–Fock": 0.4474, "MP2": 0.4462, "CCSD(T)": 0.4465, "ZBL": 0.4492, "Kr–C": 0.464, "Molière": 0.4856}, "formulas'_errors_in_%_of_r²SCAN's_distance": {"ZBL": 0.7, "Kr–C": 4.0, "Molière": 8.8}, "of_the_methods_but_Hartree–Fock": {"spread_in_%_of_r²SCAN's_distance": 0.3, "against_ZBL": "all stop the atoms closer together"}}, {"energy_eV": 3000, "distance_Å": {"r²SCAN": 0.2945, "LDA": 0.294, "PBE0": 0.2944, "ωB97M-V": 0.2945, "Hartree–Fock": 0.2948, "MP2": 0.2945, "CCSD(T)": 0.2945, "ZBL": 0.2909, "Kr–C": 0.2977, "Molière": 0.2979}, "formulas'_errors_in_%_of_r²SCAN's_distance": {"ZBL": -1.2, "Kr–C": 1.1, "Molière": 1.2}, "of_the_methods_but_Hartree–Fock": {"spread_in_%_of_r²SCAN's_distance": 0.2, "against_ZBL": "all stop the atoms farther apart"}}]}, "momentum_transfer_cross_section": {"about": "The classical scattering integral of 1 − cos θ over the impact area, at that energy in the centre-of-mass frame, by our own quadrature. A calculated curve counts only where it's positive, so the pair's attraction is left out. The nuclear stopping is the energy that the moving atom loses to one at rest, integrated over the impact area, and so is that area times half its loss in a head-on collision. It's for the elements' mean masses, and leaves out electronic stopping.", "values": [{"energy_eV": 100, "area_Å²": {"r²SCAN": 2.97, "LDA": 2.91, "PBE0": 2.98, "ωB97M-V": 2.97, "MP2": 2.93, "CCSD(T)": 2.98, "ZBL": 3.27, "Kr–C": 3.49, "Molière": 4.09}, "formulas'_errors_in_%_of_r²SCAN's_area": {"ZBL": 10.2, "Kr–C": 17.8, "Molière": 38.0}, "nuclear_stopping": {"Si on Mn": {"energy_in_the_laboratory_eV": 151, "eV_Å²": {"r²SCAN": 201.0, "ZBL": 221.0}}, "Mn on Si": {"energy_in_the_laboratory_eV": 296, "eV_Å²": {"r²SCAN": 392.0, "ZBL": 433.0}}}}, {"energy_eV": 300, "area_Å²": {"r²SCAN": 1.77, "LDA": 1.75, "PBE0": 1.77, "ωB97M-V": 1.77, "MP2": 1.77, "CCSD(T)": 1.78, "ZBL": 1.8, "Kr–C": 1.92, "Molière": 2.28}, "formulas'_errors_in_%_of_r²SCAN's_area": {"ZBL": 1.3, "Kr–C": 8.3, "Molière": 28.5}, "nuclear_stopping": {"Si on Mn": {"energy_in_the_laboratory_eV": 453, "eV_Å²": {"r²SCAN": 360.0, "ZBL": 364.0}}, "Mn on Si": {"energy_in_the_laboratory_eV": 887, "eV_Å²": {"r²SCAN": 704.0, "ZBL": 713.0}}}}, {"energy_eV": 1000, "area_Å²": {"r²SCAN": 0.833, "LDA": 0.827, "PBE0": 0.833, "ωB97M-V": 0.833, "MP2": 0.833, "CCSD(T)": 0.834, "ZBL": 0.839, "Kr–C": 0.897, "Molière": 1.02}, "formulas'_errors_in_%_of_r²SCAN's_area": {"ZBL": 0.7, "Kr–C": 7.6, "Molière": 22.6}, "nuclear_stopping": {"Si on Mn": {"energy_in_the_laboratory_eV": 1511, "eV_Å²": {"r²SCAN": 564.0, "ZBL": 567.0}}, "Mn on Si": {"energy_in_the_laboratory_eV": 2956, "eV_Å²": {"r²SCAN": 1100.0, "ZBL": 1110.0}}}}, {"energy_eV": 3000, "area_Å²": {"r²SCAN": 0.377, "LDA": 0.376, "PBE0": 0.377, "ωB97M-V": 0.377, "MP2": 0.377, "CCSD(T)": 0.377, "ZBL": 0.374, "Kr–C": 0.396, "Molière": 0.416}, "formulas'_errors_in_%_of_r²SCAN's_area": {"ZBL": -0.7, "Kr–C": 5.1, "Molière": 10.3}, "nuclear_stopping": {"Si on Mn": {"energy_in_the_laboratory_eV": 4534, "eV_Å²": {"r²SCAN": 765.0, "ZBL": 759.0}}, "Mn on Si": {"energy_in_the_laboratory_eV": 8868, "eV_Å²": {"r²SCAN": 1500.0, "ZBL": 1490.0}}}}]}, "electronic_states": {"about": "In r²SCAN. The screening is the energy as a share of the bare nuclei's repulsion. The spin is the excess of electrons with one spin over those with the other, or 2S. Where S² is well over S(S + 1), the determinant mixes several spin states, and its spin needn't be the true ground state's. Other methods' spins are given where their lowest configuration's differs. A dipole is positive if the second atom's end is. The next configuration's energy is over the lowest's, and is given only where one that was run lies within 1 eV. It has to differ in its numbers of σ, π, δ or φ electrons, or of doubly filled orbitals.", "values": [{"distance_Å": 0.15, "screening": 0.352, "electrons": "18 σ, 17 π, 4 δ", "spin": 1, "S²": 0.76, "highest_filled_level_eV": -4.14, "dipole_D": -1.95, "starts_tried": 6}, {"distance_Å": 0.2, "screening": 0.269, "electrons": "18 σ, 17 π, 4 δ", "spin": 1, "S²": 0.77, "highest_filled_level_eV": -3.95, "dipole_D": -2.52, "starts_tried": 8}, {"distance_Å": 0.25, "screening": 0.215, "electrons": "18 σ, 17 π, 4 δ", "spin": 1, "S²": 0.77, "highest_filled_level_eV": -3.4, "dipole_D": -3.1, "starts_tried": 8}, {"distance_Å": 0.3, "screening": 0.171, "electrons": "19 σ, 16 π, 4 δ", "spin": 1, "S²": 0.75, "highest_filled_level_eV": -5.8, "dipole_D": 2.0, "starts_tried": 7}, {"distance_Å": 0.35, "screening": 0.135, "electrons": "19 σ, 16 π, 4 δ", "spin": 1, "S²": 0.75, "highest_filled_level_eV": -5.6, "dipole_D": 1.96, "starts_tried": 6}, {"distance_Å": 0.4, "screening": 0.107, "electrons": "19 σ, 16 π, 4 δ", "spin": 1, "S²": 0.75, "highest_filled_level_eV": -5.45, "dipole_D": 1.8, "starts_tried": 5}, {"distance_Å": 0.45, "screening": 0.0872, "electrons": "19 σ, 16 π, 4 δ", "spin": 1, "S²": 0.76, "highest_filled_level_eV": -5.01, "dipole_D": 1.15, "starts_tried": 6}, {"distance_Å": 0.5, "screening": 0.0718, "electrons": "19 σ, 16 π, 4 δ", "spin": 1, "S²": 0.76, "highest_filled_level_eV": -4.39, "dipole_D": 0.23, "starts_tried": 6}, {"distance_Å": 0.6, "screening": 0.0506, "electrons": "18 σ, 17 π, 4 δ", "spin": 1, "S²": 0.76, "highest_filled_level_eV": -3.62, "dipole_D": 2.47, "starts_tried": 8}, {"distance_Å": 0.7, "screening": 0.0368, "electrons": "18 σ, 17 π, 4 δ", "spin": 1, "S²": 0.76, "highest_filled_level_eV": -4.38, "dipole_D": 0.8, "spin_in_other_methods": {"Hartree–Fock": 3}, "starts_tried": 15}, {"distance_Å": 0.8, "screening": 0.0259, "electrons": "18 σ, 17 π, 4 δ", "spin": 1, "S²": 0.76, "highest_filled_level_eV": -3.94, "dipole_D": 0.56, "spin_in_other_methods": {"Hartree–Fock": 3}, "next_configuration_eV": 0.17, "starts_tried": 22}, {"distance_Å": 0.9, "screening": 0.0176, "electrons": "19 σ, 16 π, 4 δ", "spin": 1, "S²": 0.76, "highest_filled_level_eV": -3.35, "dipole_D": 1.9, "spin_in_other_methods": {"Hartree–Fock": 3}, "next_configuration_eV": 0.25, "starts_tried": 20}, {"distance_Å": 1.0, "screening": 0.0119, "electrons": "19 σ, 17 π, 3 δ", "spin": 3, "S²": 3.76, "highest_filled_level_eV": -3.47, "dipole_D": 2.47, "spin_in_other_methods": {"LDA": 1, "ωB97M-V": 1, "Hartree–Fock": 5, "MP2": 1, "CCSD(T)": 1}, "next_configuration_eV": 0.03, "starts_tried": 24}, {"distance_Å": 1.1, "screening": 0.00811, "electrons": "20 σ, 16 π, 3 δ", "spin": 1, "S²": 1.06, "highest_filled_level_eV": -3.44, "dipole_D": 2.48, "spin_in_other_methods": {"Hartree–Fock": 5}, "next_configuration_eV": 0.38, "starts_tried": 24}, {"distance_Å": 1.2, "screening": 0.00563, "electrons": "20 σ, 16 π, 3 δ", "spin": 1, "S²": 1.33, "highest_filled_level_eV": -3.24, "dipole_D": 1.54, "spin_in_other_methods": {"PBE0": 3, "ωB97M-V": 3, "Hartree–Fock": 5, "CCSD(T)": 3}, "next_configuration_eV": 0.05, "starts_tried": 43}, {"distance_Å": 1.3, "screening": 0.00385, "electrons": "21 σ, 16 π, 2 δ", "spin": 3, "S²": 3.83, "highest_filled_level_eV": -3.81, "dipole_D": -0.19, "spin_in_other_methods": {"Hartree–Fock": 5, "MP2": 1}, "next_configuration_eV": 0.2, "starts_tried": 40}, {"distance_Å": 1.4, "screening": 0.00253, "electrons": "21 σ, 16 π, 2 δ", "spin": 3, "S²": 3.87, "highest_filled_level_eV": -3.78, "dipole_D": 0.47, "spin_in_other_methods": {"Hartree–Fock": 5, "MP2": 1}, "next_configuration_eV": 0.32, "starts_tried": 51}, {"distance_Å": 1.5, "screening": 0.00153, "electrons": "21 σ, 16 π, 2 δ", "spin": 3, "S²": 3.92, "highest_filled_level_eV": -4.05, "dipole_D": 1.08, "spin_in_other_methods": {"Hartree–Fock": 5, "MP2": 1}, "next_configuration_eV": 0.49, "starts_tried": 33}, {"distance_Å": 1.6, "screening": 0.000767, "electrons": "21 σ, 16 π, 2 δ", "spin": 3, "S²": 4.02, "highest_filled_level_eV": -4.32, "dipole_D": 1.54, "spin_in_other_methods": {"MP2": 1}, "next_configuration_eV": 0.65, "starts_tried": 35}, {"distance_Å": 1.8, "screening": -0.000234, "electrons": "21 σ, 16 π, 2 δ", "spin": 3, "S²": 4.47, "highest_filled_level_eV": -4.73, "dipole_D": 2.17, "next_configuration_eV": 0.94, "starts_tried": 32}, {"distance_Å": 2.0, "screening": -0.000785, "electrons": "21 σ, 16 π, 2 δ", "spin": 3, "S²": 4.97, "highest_filled_level_eV": -5.06, "dipole_D": 2.54, "next_configuration_eV": 0.86, "starts_tried": 32}]}, "convergence_with_the_basis": [{"distance_Å": 0.3, "r²SCAN_eV": {"double_zeta": 2902.2, "triple_zeta": 2870.5, "quadruple_zeta": 2868.5}, "triple_over_quadruple_in_%": 0.1}, {"distance_Å": 0.7, "r²SCAN_eV": {"double_zeta": 268.7, "triple_zeta": 265.0, "quadruple_zeta": 264.7}, "triple_over_quadruple_in_%": 0.1}, {"distance_Å": 1.2, "r²SCAN_eV": {"double_zeta": 24.03, "triple_zeta": 23.66, "quadruple_zeta": 23.61}, "triple_over_quadruple_in_%": 0.2}, {"distance_Å": 1.6, "r²SCAN_eV": {"double_zeta": 2.507, "triple_zeta": 2.417, "quadruple_zeta": 2.4}, "triple_over_quadruple_in_%": 0.7}], "against_VASP": {"about": "How close VASP's PAW files can come. These are other runs than those above: r²SCAN without spin and with Fermi smearing of 0.3 eV, for the pair and its atoms, so that both codes treat spin and occupations alike. The values are free energies. VASP had its PBE-made files, a cubic box of 11 Å and the stated cutoff. Its error is against PySCF with all electrons, and includes those of its frozen cores, its overlapping spheres, its cutoff and its box, and that of PySCF's basis. The box's reached 3.5% in tests with Cs, at 3 eV. VASP's error is given as a percentage only where the all-electron repulsion is over 3 eV. A null is a run that didn't converge or finish, as VASP's may not where its spheres overlap far.", "values": [{"distance_Å": 0.8, "all_electrons_eV": 158.2, "VASP_eV": {"Si and Mn at 400 eV": 39.54, "Si and Mn_pv at 400 eV": 60.05, "Si_sv_GW and Mn_sv_GW at 900 eV": 203.7}, "error_in_%": {"Si and Mn at 400 eV": -75.0, "Si and Mn_pv at 400 eV": -62.0, "Si_sv_GW and Mn_sv_GW at 900 eV": 28.8}}, {"distance_Å": 0.9, "all_electrons_eV": 93.35, "VASP_eV": {"Si and Mn at 400 eV": 28.07, "Si and Mn_pv at 400 eV": 40.69, "Si_sv_GW and Mn_sv_GW at 900 eV": 112.6}, "error_in_%": {"Si and Mn at 400 eV": -69.9, "Si and Mn_pv at 400 eV": -56.4, "Si_sv_GW and Mn_sv_GW at 900 eV": 20.6}}, {"distance_Å": 1.0, "all_electrons_eV": 54.99, "VASP_eV": {"Si and Mn at 400 eV": 20.92, "Si and Mn_pv at 400 eV": 29.14, "Si_sv_GW and Mn_sv_GW at 900 eV": 63.37}, "error_in_%": {"Si and Mn at 400 eV": -62.0, "Si and Mn_pv at 400 eV": -47.0, "Si_sv_GW and Mn_sv_GW at 900 eV": 15.2}}, {"distance_Å": 1.1, "all_electrons_eV": 32.52, "VASP_eV": {"Si and Mn at 400 eV": 15.71, "Si and Mn_pv at 400 eV": 21.06, "Si_sv_GW and Mn_sv_GW at 900 eV": 35.84}, "error_in_%": {"Si and Mn at 400 eV": -51.7, "Si and Mn_pv at 400 eV": -35.2, "Si_sv_GW and Mn_sv_GW at 900 eV": 10.2}}, {"distance_Å": 1.2, "all_electrons_eV": 19.08, "VASP_eV": {"Si and Mn at 400 eV": 11.36, "Si and Mn_pv at 400 eV": 14.69, "Si_sv_GW and Mn_sv_GW at 900 eV": 20.21}, "error_in_%": {"Si and Mn at 400 eV": -40.4, "Si and Mn_pv at 400 eV": -23.0, "Si_sv_GW and Mn_sv_GW at 900 eV": 6.0}}, {"distance_Å": 1.3, "all_electrons_eV": 10.69, "VASP_eV": {"Si and Mn at 400 eV": 7.48, "Si and Mn_pv at 400 eV": 9.411, "Si_sv_GW and Mn_sv_GW at 900 eV": 11.05}, "error_in_%": {"Si and Mn at 400 eV": -30.0, "Si and Mn_pv at 400 eV": -12.0, "Si_sv_GW and Mn_sv_GW at 900 eV": 3.3}}, {"distance_Å": 1.4, "all_electrons_eV": 5.143, "VASP_eV": {"Si and Mn at 400 eV": 4.01, "Si and Mn_pv at 400 eV": 5.035, "Si_sv_GW and Mn_sv_GW at 900 eV": 5.27}, "error_in_%": {"Si and Mn at 400 eV": -22.0, "Si and Mn_pv at 400 eV": -2.1, "Si_sv_GW and Mn_sv_GW at 900 eV": 2.5}}, {"distance_Å": 1.5, "all_electrons_eV": 1.4, "VASP_eV": {"Si and Mn at 400 eV": 1.108, "Si and Mn_pv at 400 eV": 1.581, "Si_sv_GW and Mn_sv_GW at 900 eV": 1.458}}, {"distance_Å": 1.6, "all_electrons_eV": -1.067, "VASP_eV": {"Si and Mn at 400 eV": -1.09, "Si and Mn_pv at 400 eV": -0.898, "Si_sv_GW and Mn_sv_GW at 900 eV": -1.035}}, {"distance_Å": 1.8, "all_electrons_eV": -3.549, "VASP_eV": {"Si and Mn at 400 eV": -3.507, "Si and Mn_pv at 400 eV": -3.472, "Si_sv_GW and Mn_sv_GW at 900 eV": -3.533}}, {"distance_Å": 2.0, "all_electrons_eV": null, "VASP_eV": {"Si and Mn at 400 eV": -4.19, "Si and Mn_pv at 400 eV": -4.174, "Si_sv_GW and Mn_sv_GW at 900 eV": -4.199}}]}, "notes_on_the_results": {"doubts": ["At 1.1, 1.2, 1.3 Å a coupled-cluster amplitude is over 0.25, so one determinant describes the pair poorly, and MP2 and CCSD(T) are less sure there."]}, "run_times": ["a free atom's levels in PySCF, in r²SCAN and then Hartree–Fock, to choose its frozen core, 2 runs (1 atoms): 2 to 7 s each on 16 vCPUs (AMD EPYC).", "all-electron runs of a free atom in PySCF: a search of its configurations in r²SCAN, and then LDA, PBE0, ωB97M-V, Hartree–Fock, MP2 and CCSD(T), 2 runs (1 atoms): 12 to 53 s each on 16 vCPUs (AMD EPYC).", "all-electron runs of the pair at each distance in PySCF: a search of its configurations in r²SCAN, and then LDA, PBE0, ωB97M-V, Hartree–Fock, MP2 and CCSD(T) (2 atoms): 7,913 s on 16 vCPUs (AMD EPYC).", "a search of the pair's configurations, in all-electron Hartree–Fock in PySCF (2 atoms): 687 s on 16 vCPUs (Intel Xeon).", "all-electron runs of a free atom in PySCF, from each high-spin filling of its s and d orbitals: r²SCAN, LDA, PBE0, ωB97M-V, Hartree–Fock, MP2 and CCSD(T) (1 atoms): 76 s on 16 vCPUs (AMD EPYC).", "all-electron r²SCAN single points without spin in PySCF, of the pair and its atoms (2 atoms): 179 s on 16 vCPUs (AMD EPYC)."]}